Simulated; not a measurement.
{"formula": "Sr2GaNbO6", "space_group": "I4/m", "property": "point defect", "of": {"defect": "Nb vacancy"}, "method": {"name": "r²SCAN supercell at one k-point, searched from several starting structures in PBEsol, relaxed in VASP, given its energies by single points in our DFT code, corrected for its size, and set against HSE06's band edges", "program": "VASP 6.6.1 for the supercells' structures, with our DFT code for their energies, our DFT code for the band edges and the permittivity, and pydefect 0.10.1 for the correction", "known_error": "This sort of defect wasn't checked systematically, but donors' levels deeper than 0.1 eV were 0.4 eV from measured ones on average, and anion vacancies' 0.6 eV; formation energies were 0.5 eV off for Schottky and Frenkel pairs, nearly all in halides, and a like calculation of neutral oxygen vacancies was 0.8 eV off. All those tests but the oxygen vacancies' had VASP's energies for the supercells, and not our DFT code's. The cells weren't relaxed again in our DFT code, which would usually change the energies only slightly. A capture's relaxation and emission peak are more sensitive to that."}, "notes": ["Charges from +3 to −5 were calculated, in a supercell of 60 atoms whose images lie 9.6 Å apart. There, at one mean-value k-point, away from Γ, VASP relaxed 72 defect structures with PBEsol, and then, with r²SCAN, the best at each charge that the defect held. A relaxation stops, often at its first step in the second functional, once it is predicted to gain under 4 meV more in the first or 8 meV in the second, and that gain is counted. One that runs out of steps may have up to 50 meV left. The size correction (after Kumagai and Oba) uses a static permittivity of 28 to 31 by axis.", "The remaining notes are on the crystal's structure and ground state.", "In a wide-gap oxide of Ti, V, Nb, Ta, Mo or W, the gap in r²SCAN is typically 0 to 15% below the measured edge of absorption, by our tests."], "caution": "Some of these results are doubtful; see the notes after them.", "values": {"host_band_gap_eV": 4.96, "stable_charges": null, "transition_levels": [{"charges": "+3/+2", "above_valence_band_eV": 1.26, "below_conduction_band_eV": 3.69}, {"charges": "+2/+1", "above_valence_band_eV": null, "below_conduction_band_eV": null}, {"charges": "+1/0", "above_valence_band_eV": null, "below_conduction_band_eV": null}, {"charges": "0/-1", "above_valence_band_eV": 1.71, "below_conduction_band_eV": 3.25}, {"charges": "-1/-5", "above_valence_band_eV": 1.86, "below_conduction_band_eV": 3.1}], "formation_energy_with_fermi_level_at_valence_band_top_eV": {"+3": 1.72, "+2": 2.98, "+1": null, "0": 6.36, "-1": 8.06, "-2": 10.09, "-3": 12.33, "-5": null}, "formation_energy_with_fermi_level_in_mid_gap_eV": null, "growth_for_these_energies": {"favours_the_defect": "most", "chemical_potentials_from_elements_at_0_K_eV": {"Nb": -9.27}, "in_equilibrium_with": ["O₂ gas at 1000 K and 1 bar", "solid Sr₃Ga₄O₉ from the Materials Project", "solid Sr₄GaNbO₈ (structure by analogy)"]}, "opposite_growth": {"chemical_potentials_from_elements_at_0_K_eV": {"Nb": -1.84}, "in_equilibrium_with": ["elemental Ga", "solid Sr₅Nb₄O₁₅ from the Materials Project"], "adds_to_formation_energy_eV": 7.43}, "unpaired_electrons": {"+3": null, "+2": 1, "+1": 0, "0": 1, "-1": 0, "-5": null}, "capture_of_a_carrier": {"charge_before": -1, "captures": "electron", "zero_phonon_line_eV": 2.93, "relaxation_energy_eV": null, "mean_phonon_energy_meV": null, "huang_rhys_factor": null, "classical_barrier_to_nonradiative_capture_eV": null, "emission_peak_if_radiative_eV": null, "emission_width_at_300_K_eV": null}}, "structure": {"cell": {"a": 5.562, "c": 7.929}, "sites": [["Sr", "4d", 0, 0.5, 0.25], ["Ga", "2a", 0, 0, 0], ["Nb", "2b", 0, 0, 0.5], ["O", "4e", 0, 0, 0.2501], ["O", "8h", 0.2218, 0.2779, 0]], "relaxed_in": "r²SCAN", "starting_structure": "a calculated one from the Materials Cloud three-dimensional crystals database, as copied in the data set Massive Atomic Diversity"}, "ground_state": {"method": "r²SCAN", "program": "our DFT code", "energy_above_hull_meV_per_atom": 0, "magnetic_order": "none"}, "notes_on_the_results": {"notes": ["Aligned by the mean electrostatic potential, HSE06's valence-band top lies 0.75 eV below r²SCAN's, and its conduction-band bottom 0.35 eV above r²SCAN's, whose gap is 3.86 eV with the supercell's settings. Unless it is said below, a deep level stays put while those edges move, so its depth changes by that edge's shift.", "The formation energies and levels are from single points in our DFT code with r²SCAN, at the same k-point, on the structures that VASP relaxed: the perfect cell's and the defect's at charges of +3, +2, +1, 0, −1, −2, −3, −4 and −5, and also as the trapped hole distorts it. The elements' energies are our DFT code's too, as the chemical potentials are. The structures, the spins, the orbitals that decide which states count and the relaxation that follows a capture are VASP's. So are r²SCAN's own gap and band edges above, and the energy by which the perfect crystal traps a carrier, which therefore compares only roughly with the energies here.", "The level (−1/−5) takes more than one electron at once (negative U), and there the charge −2 lies 0.17 eV higher, −3 lies 0.54 eV higher and −4 lies 0.10 eV higher with its hole self-trapped (and its self-interaction taken out).", "At a charge of −5, its 6 nearest O (at first 1.98 Å away) move about 0.15 Å outwards. At a charge of −1, one O atom nearby moves 1.5 Å, and then has 2 O at 1.48 Å. At a charge of 0, with one unpaired electron and 85% of the atoms' spin on four O, one O atom nearby moves 1.5 Å towards the site, and then has 2 O at 1.38 Å. At a charge of +2, with one unpaired electron and 78% of the atoms' spin on three O, one O atom nearby moves 1.5 Å, and then has 2 O at 1.43 Å, while one other O atom moves 1.4 Å, and 5 atoms have between them formed 3 O–O bonds of 1.39 to 1.44 Å. At a charge of +3, with two unpaired electrons and 56% of the atoms' spin on two O, one O atom nearby moves 1.5 Å, and then has 2 O at 1.38 to 1.41 Å, while one other O atom moves 1.3 Å, and 5 atoms have between them formed 3 O–O bonds of 1.31 to 1.41 Å.", "At a charge of +1 it or the atoms near it can rearrange, but the best such structure that was found misses being stable by 0.23 eV where it comes nearest: one O atom nearby moves 1.4 Å, and then has 2 O at 1.41 to 1.64 Å, while one other O atom moves 1.1 Å towards the site, and 4 atoms have between them formed 2 O–O bonds of 1.40 Å.", "At a charge of −1 the defect can capture an electron from the conduction-band bottom, which frees 2.93 eV. The energy that the atoms then give to phonons is uncertain, since before they move the captured carrier may lie partly in a band, so it isn't given, and nor is what follows from it. Any error in HSE06's gap passes into these energies. This capture is at the level (−1/−2), 2.03 eV above the valence-band top and 2.93 eV below the conduction-band bottom. That isn't among the levels above, since the state at a charge of −2 misses being stable by 0.17 eV where it comes nearest. In that state, with one unpaired electron and 74% of the atoms' spin on two O, one O atom nearby moves 1.4 Å, and then has 1 O at 1.40 Å. The electron is taken from its band's edge, though by this method it first traps itself in this crystal, by 0.55 eV, which would lower the zero-phonon line by as much.", "At a charge of −3 or above, the vacancy's holes can bond the anions around it in many ways. So further starting structures brought those anions together, or moved one towards the empty site. The most promising new structures, if any, were also relaxed in r²SCAN, and count where it finds them clearly lower. A still lower one isn't ruled out. The spin isn't settled, since with no unpaired electrons the charge of +3 lies only about 0.13 eV higher than with two. At a charge of −5 the correction for the cell's size is 3.2 eV. It takes the charge as a point, and hasn't been tested here at so high a charge, so what rests on that state is less sure than usual.", "The closed shell at a charge of +1 came out unstable beside a stable open one, from whose structure it wasn't started. So a lower form or spin of it may have been missed, and its energy and levels aren't settled. With the Fermi level at the conduction-band bottom, Ga on Nb's site and a distant vacancy of Ga together may cost less, so there this vacancy may turn into such a pair.", "These numbers aren't settled, and are only for information. The charges that came out stable are +3, +2, 0, −1 and −5. With the Fermi level at the valence-band top, the formation energy came out at 4.90 eV at a charge of +1. Counted from the valence-band top, the runs put the level (+2/0) at 1.69 eV.", "O₂ is taken as no richer than at 1000 K and 1 bar, and all else is at 0 K. With the Fermi level near enough to the conduction-band bottom its energy is below zero, so it would form until it had pushed the Fermi level back.", "The size correction reaches 3.2 eV, so the energy at a charge of −3 and −5 is less sure. Each charge's spin was chosen at a k-point that splits degenerate levels, and in PBEsol unless another came close there, so a higher one may be the true one. Only the nearest neighbours are listed, so longer bonds may be left out. In such a compound of Nb, HSE06's gap may be too wide as well as too narrow, and the levels' depths err with it. The edges' error also passes into the formation energies of charged states, and of those with a shallow or localised carrier.", "Separate calculations, on this crystal or similar ones, suggest that, at a charge of −3, −4 or −5, the vacancy may have a lower structure than this search found, in which an atom of another element has left its own site for the empty one. So the values that this is estimated to change most aren't given, and others may be off by some tenths of an eV. The other values and notes are for the structures that were found, which may persist behind a barrier that wasn't calculated."]}, "run_times": {"this_property": ["Our DFT code, r²SCAN single point, 12 runs: from 7 s (10 atoms, 4×4×4 k-mesh) to 43 s (59 atoms, 1 k-point, charged cell) on 4 vCPUs, summing to 4.1 min.", "Our DFT code, HSE06 single point with band energies (10 atoms, 4×4×4 k-mesh, bands at 4 k-points): 27 s on 16 vCPUs (AMD EPYC).", "Our DFT code, r²SCAN single point with band energies, 2 runs (10 atoms, 6×6×6 k-mesh): 6 s (bands at 16 k-points) and 10 s (bands at 4 k-points) on 4 vCPUs.", "Our DFT code, r²SCAN DFPT Γ-point phonons, permittivity and Born charges with their ground state (10 atoms, 4×4×4 k-mesh, further k-points of its own for the field's response): 14 s on 16 vCPUs (AMD EPYC).", "pydefect, finite-size charge corrections, 92 runs: 2 to 5 s each on 4 vCPUs, summing to 3.3 min.", "Its runs, timed or not, include those on the perfect crystal, and any on an element, but not those behind its hull of competing phases."]}}